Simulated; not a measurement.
{"formula": "Sc2W3O12", "space_group": "Pbcn", "property": "point defect", "of": {"defect": "Sc on W's site", "site": ["W", "8d", 0.1444, 0.3959, 0.3809]}, "method": {"name": "r²SCAN supercell at one k-point, searched from several starting structures in PBEsol, relaxed in VASP, given its energies by single points in our DFT code, corrected for its size, and set against HSE06's band edges", "program": "VASP 6.6.1 for the supercells' structures, with our DFT code for their energies, our DFT code for the band edges and the permittivity, and pydefect 0.10.1 for the correction", "known_error": "This sort of defect wasn't checked systematically, but donors' levels deeper than 0.1 eV were 0.4 eV from measured ones on average, and anion vacancies' 0.6 eV; formation energies were 0.5 eV off for Schottky and Frenkel pairs, nearly all in halides, and a like calculation of neutral oxygen vacancies was 0.8 eV off. All those tests but the oxygen vacancies' had VASP's energies for the supercells, and not our DFT code's. The cells weren't relaxed again in our DFT code, which would usually change the energies only slightly. A capture's relaxation and emission peak are more sensitive to that."}, "notes": ["The remaining notes are on the crystal's structure and ground state.", "In a wide-gap oxide of Ti, V, Nb, Ta, Mo or W, the gap in r²SCAN is typically 0 to 15% below the measured edge of absorption, by our tests."], "caution": "Some of these results are doubtful; see the notes after them.", "structure": {"cell": {"a": 13.365, "b": 9.621, "c": 9.718}, "sites": [["Sc", "8d", 0.119, 0.2493, 0.0342], ["W", "4c", 0, 0.9755, 0.25], ["W", "8d", 0.1444, 0.3959, 0.3809], ["O", "8d", 0.0275, 0.3216, 0.4247], ["O", "8d", 0.0604, 0.1301, 0.8742], ["O", "8d", 0.0904, 0.0828, 0.1689], ["O", "8d", 0.1397, 0.4219, 0.9081], ["O", "8d", 0.1692, 0.3634, 0.2044], ["O", "8d", 0.2392, 0.3212, 0.4853]], "relaxed_in": "r²SCAN", "starting_structure": "a measured one from the Crystallography Open Database"}, "values": {"host_band_gap_eV": 5.75, "stable_charges": [3, 2, 1, 0, -1, -3], "further_charges_may_be_stable": true, "transition_levels": [{"charges": "+3/+2", "above_valence_band_eV": 0.36, "below_conduction_band_eV": 5.39}, {"charges": "+2/+1", "above_valence_band_eV": 2.05, "below_conduction_band_eV": 3.7}, {"charges": "+1/0", "above_valence_band_eV": 2.09, "below_conduction_band_eV": 3.66}, {"charges": "0/-1", "above_valence_band_eV": 3.1, "below_conduction_band_eV": 2.64}, {"charges": "-1/-3", "above_valence_band_eV": 3.22, "below_conduction_band_eV": 2.53}], "formation_energy_with_fermi_level_at_valence_band_top_eV": {"+3": null, "+2": null, "+1": 3.88, "0": 5.97, "-1": 9.08, "-2": 12.35, "-3": 15.51}, "formation_energy_with_fermi_level_in_mid_gap_eV": 5.97, "growth_for_these_energies": {"favours_the_defect": "most", "chemical_potentials_from_elements_at_0_K_eV": {"Sc": -8.13, "W": -6.02}, "in_equilibrium_with": ["O₂ gas at 1000 K and 1 bar", "solid Sc₂WO₆ (structure by analogy)"]}, "opposite_growth": {"chemical_potentials_from_elements_at_0_K_eV": {"Sc": -5.74, "W": -1.25}, "in_equilibrium_with": ["solid Sc₂WO₆ (structure by analogy)", "solid W₁₇O₄₇ from the Materials Project"], "adds_to_formation_energy_eV": 2.38}, "unpaired_electrons": {"+3": 2, "+2": 1, "+1": null, "0": 1, "-1": 0, "-3": 0}}, "ground_state": {"method": "r²SCAN", "program": "our DFT code", "energy_above_hull_meV_per_atom": 0, "magnetic_order": "none"}, "notes_on_the_results": {"notes": ["Charges from +3 to −3 were calculated, in a supercell of 68 atoms whose images lie 9.6 Å apart. There, at one mean-value k-point, away from Γ, VASP relaxed 31 defect structures with PBEsol, and then, with r²SCAN, the best at each charge that the defect held. A relaxation stops, often at its first step in the second functional, once it is predicted to gain under 4 meV more in the first or 8 meV in the second, and that gain is counted. One that runs out of steps may have up to 50 meV left. The size correction (after Kumagai and Oba) uses a static permittivity of 7.2 to 7.7 by axis. Of two sites it is on the one that is lowest at a charge of −3, by 0.36 eV in PBEsol. Its other charges were started only there, and on another site its levels may differ.", "Aligned by the mean electrostatic potential, HSE06's valence-band top lies 0.69 eV below r²SCAN's, and its conduction-band bottom 0.50 eV above r²SCAN's, whose gap is 4.56 eV with the supercell's settings. These values leave out spin–orbit coupling, which hardly changes the ground state's gap. Unless it is said below, a deep level stays put while those edges move, so its depth changes by that edge's shift.", "The formation energies and levels are from single points in our DFT code with r²SCAN, at the same k-point, on the structures that VASP relaxed: the perfect cell's and the defect's at charges of +3, +2, +1, 0, −1, −2 and −3. The elements' energies are our DFT code's too, as the chemical potentials are. The structures, the spins, the orbitals that decide which states count and the relaxation that follows a capture are VASP's. So are r²SCAN's own gap and band edges above, and the energy by which the perfect crystal traps a carrier, which therefore compares only roughly with the energies here.", "The level (−1/−3) takes more than one electron at once, but there the charge −2 lies 0.05 eV higher, so near that a negative U isn't shown.", "At a charge of −3, it has 4 O at 1.97 Å, where W had 4 O at 1.77 Å. At a charge of −1, it has 4 O at 1.88 to 2.11 Å, where W had 4 O at 1.77 Å, and lies 1.6 Å off the site, and one O atom has moved 2.6 Å off its site, and two O have formed a bond of 1.50 Å. At a charge of 0, with one unpaired electron and 89% of the atoms' spin on two O, it has 5 O at 1.84 to 2.20 Å, where W had 4 O at 1.77 Å, and lies 1.8 Å off the site, and one O atom has moved 2.7 Å off its site, and two O have formed a bond of 1.38 Å. At a charge of +1, it has 3 O at 1.80 to 2.11 Å, where W had 4 O at 1.77 Å (of which 1 O is now 2.39 Å away), and lies 1.9 Å off the site, and one O atom has moved 2.1 Å off its site, and two O have formed a bond of 1.44 Å. At a charge of +2, with one unpaired electron and 91% of the atoms' spin on three O, it has 1 O at 1.77 Å, where W had 4 O at 1.77 Å (of which 3 O are now 2.19 to 2.72 Å away), and lies 2.0 Å off the site, and one O atom has moved 2.4 Å off its site, and two O have formed a bond of 1.35 Å.", "Where Sc has a partly filled d or f shell, its levels are less sure, since r²SCAN misplaces such a shell. The spin isn't settled, since with two unpaired electrons the charge of +1 lies only about 0.12 eV higher than with none.", "Where this defect's charge is +3 or +2, an atom has left its site, or a carrier lies some way off, so the defect has no clear centre. The size correction's point charge is then put at whichever of several places, among the defect's parts, makes the correction largest. One point charge describes so extended a defect only roughly, so those energies and their levels are less sure.", "O₂ is taken as no richer than at 1000 K and 1 bar, and all else is at 0 K. With the Fermi level less than 0.58 eV below the conduction-band bottom its energy is below zero, so it would form until it had pushed the Fermi level back.", "The size correction reaches 1.8 eV, so the energy at a charge of +3 and −3 is less sure. The level (+3/+2) lies inside r²SCAN's own valence band, and would leave the gap if it moved with that edge to HSE06's. By this method, the last hole at a charge of +3 is bound hardly more deeply, if at all, than one that traps itself in the perfect crystal, which gains 0.59 eV with its self-interaction avoided. So it may belong or pass to the host, and that charge may not be stable. The charge +1 is stable by only 0.02 eV, which is within this method's error, so it may not be stable at all. Its structure at a charge of +3 isn't described here, and may differ by bonds that are broken or made. Each charge's spin was chosen at a k-point that splits degenerate levels, and in PBEsol unless another came close there, so a higher one may be the true one. At a charge of +2 it has moved so far that it is really an interstitial beside a vacancy. This Sc has no valence electron left to give once the defect's charge is −3, so at −1 and +1 the further holes are on the host's atoms. Only the nearest neighbours are listed, so longer bonds may be left out. In such a compound of W, HSE06's gap may be too wide as well as too narrow, and the levels' depths err with it. The edges' error also passes into the formation energies of charged states, and of those with a shallow or localised carrier.", "With two or more holes, this defect may have a lower structure than the search found, since two O atoms can then bond, and not every pair was tried. So the values that this is likeliest to change aren't given, and the others are for the structures that were found.", "At one or more charges, the potentials at the distant atoms, on which the correction for the supercell's size is aligned, disagree among themselves. So that correction is unusually uncertain there, and the values that it's likeliest to spoil aren't given."]}, "run_times": {"this_property": ["Our DFT code, r²SCAN single point (68 atoms, 8 k-points): 11 s on 16 vCPUs (AMD EPYC).", "Our DFT code, r²SCAN single point, 8 runs (68 atoms, 1 k-point): from 12 s to 2.9 min (spin-polarised, charged cell) on 4 vCPUs (Intel Xeon), summing to 8.2 min.", "Our DFT code, HSE06 single point with band energies (68 atoms, 4 k-points, bands at 3 k-points): 7.9 min on 32 vCPUs (Intel Xeon).", "Our DFT code, r²SCAN single point with band energies (68 atoms, 3×3×3 k-mesh, bands at 4 k-points): 22 s on 16 vCPUs (AMD EPYC).", "Our DFT code, r²SCAN DFPT Γ-point phonons, permittivity and Born charges with their ground state (68 atoms, 8 k-points, further k-points of its own for the field's response): 5.4 min on 16 vCPUs (AMD EPYC).", "pydefect, finite-size charge corrections, 36 runs: 1 to 3 s each on 4 vCPUs, summing to 81 s.", "Its runs, timed or not, include those on the perfect crystal, and any on an element, but not those behind its hull of competing phases."]}}